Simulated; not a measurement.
{"formula": "Sr4Ge3Si", "space_group": "Pmm2", "property": "band gap", "method": {"name": "HSE06, without phonons or spin–orbit coupling", "program": "dft", "known_error": "In our tests HSE06 closed several narrow gaps, of up to 0.3 eV, and an optical one of 0.75 eV. A zero can also be false where the real crystal has a lower symmetry."}, "structure": {"cell": {"a": 4.157, "b": 4.832, "c": 11.355}, "sites": [["Sr", "1a", 0, 0, 0], ["Sr", "1b", 0, 0.5, 0.5001], ["Sr", "1c", 0.5, 0, 0.7276], ["Sr", "1d", 0.5, 0.5, 0.2253], ["Ge", "1a", 0, 0, 0.2932], ["Ge", "1b", 0, 0.5, 0.7962], ["Ge", "1c", 0.5, 0, 0.4339], ["Si", "1d", 0.5, 0.5, 0.9298]], "relaxed_in": "r²SCAN", "starting_structure": "a guess, made by putting other elements into another crystal's structure, and relaxing or resizing it with learned potentials"}, "values": {"band_gap_eV": 0.0}, "ground_state": {"method": "r²SCAN", "program": "dft", "energy_above_hull_meV_per_atom": 4, "band_gap_eV": 0.0, "magnetic_order": "none"}, "run_times": {"this_property": ["HSE06 single point with band energies (8 atoms, 72 k-points, bands at 11 k-points): 3.2 min on 16 vCPUs (AMD EPYC)."]}}